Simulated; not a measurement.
{"formula": "K2ZnSiSe4", "space_group": "Fddd", "property": "relaxed structure and formation energy", "method": {"name": "r²SCAN+rVV10", "program": "dft"}, "notes": ["A learned potential took the relaxation's first steps, and DFT finished it. No distortion of lower symmetry was looked for, except any that an order of spins or orbitals brings, so the crystal may be unstable against one.", "The hull is built from a list of measured and predicted phases of these elements, in the same method. Most of those were relaxed by a learned potential and then loosely by DFT, which in a few left the potential's cell as it was.", "The formation energy is relative to bcc K, hcp Zn, diamond Si and trigonal Se.", "Our list of phases has no other structure of this formula, so none was compared.", "The gap in r²SCAN+rVV10 is typically 20 to 30% too narrow, by our tests."], "structure": {"origin_choice": 2, "cell": {"a": 6.023, "b": 13.305, "c": 22.463}, "sites": [["K", "16g", 0.125, 0.125, 0.4412], ["Zn", "8a", 0.125, 0.125, 0.125], ["Si", "8b", 0.125, 0.125, 0.625], ["Se", "32h", 0.1002, 0.278, 0.933]], "relaxed_in": "r²SCAN+rVV10", "before_relaxation": {"source": "a calculated one from the Alexandria database", "space_group": "Fddd", "origin_choice": 2, "cell": {"a": 6.143, "b": 13.85, "c": 22.867}, "sites": [["K", "16g", 0.125, 0.125, 0.4417], ["Zn", "8a", 0.125, 0.125, 0.125], ["Si", "8b", 0.125, 0.125, 0.625], ["Se", "32h", 0.0992, 0.2801, 0.9317]]}}, "values": {"formation_energy_eV_per_atom": -1.048, "energy_above_hull_meV_per_atom": 6, "cohesive_energy_eV_per_atom": 3.44, "band_gap_eV": 3.0, "gap_is_direct": false, "least_direct_gap_eV": 3.06, "density_g_per_cm3": 3.6, "volume_Å3_per_atom": 28.13, "magnetic_order": "none", "dimensions_of_bonding": 3, "is_polar": false, "nearest_neighbours_Å": {"Si–Se": 2.28, "Zn–Se": 2.47, "K–Se": 3.39}, "neighbours": {"K": "8 Se at 3.39 to 3.76 Å", "Zn": "4 Se at 2.47 Å [ZnSe₄ tetrahedron, angles 96 to 117°]", "Si": "4 Se at 2.28 Å [SiSe₄ tetrahedron]", "Se": "1 Si at 2.28 Å, 1 Zn at 2.47 Å (Si–Se–Zn 79°) and 4 K at 3.39 to 3.76 Å"}, "shortest_distances_of_other_pairs_Å": {"Zn–Si": 3.01, "K–Zn": 3.94, "K–Si": 3.94}, "lowest_mixture_of_other_formulas": [{"formula": "K2SiSe3", "space_group": "P-1", "share_of_atoms": 0.75, "formation_energy_eV_per_atom": -1.129, "structure_is_by_analogy": true}, {"formula": "ZnSe", "space_group": "F-43m", "share_of_atoms": 0.25, "formation_energy_eV_per_atom": -0.828, "structure_is_from": "the Materials Project"}], "energy_above_that_mixture_meV_per_atom": 6}, "notes_on_the_results": {"notes": ["Through its 4 Se, Zn shares edges with 2 Si. Through its 4 Se, Si shares edges with 2 Zn. That count leaves out K.", "The relaxed crystal is itself among the listed phases, one from Alexandria.", "No moments survive from a start with parallel spins.", "The band gap is indirect, from Γ to a point near k = (0.28, 1, 1). The least direct gap lies at Γ. Here k is in the reciprocal axes of the conventional cell."], "on_the_method": {"known_error": "On compounds with a large volume per atom in our tests, it missed measured formation enthalpies by 0.06 eV per atom and volumes by 1.7% on average. Its competing phases and elements may have used any of our builds. Put on one zero, their energies agreed within 0.13 meV per atom in nine of ten, but about one magnetic run in fifty ended in another state."}}, "run_times": {"relaxation_and_ground_state": ["The learned potential PET-MAD, first guess at the structure, which DFT may not use (16 atoms): 23 s on 4 vCPUs (AMD EPYC).", "r²SCAN+rVV10 single point (16 atoms, 20 k-points, spin-polarised): 27 s on 4 vCPUs (Intel Xeon).", "r²SCAN+rVV10 single point (16 atoms, 96 k-points): 6 s on 16 vCPUs (AMD EPYC).", "r²SCAN+rVV10 relaxation (16 atoms, 20 k-points, 5 steps): 8 s on 16 vCPUs (AMD EPYC).", "r²SCAN+rVV10 single point with band energies, 2 runs (16 atoms, 20 k-points): 11 s (bands at 25 k-points) and 19 s (bands at 46 k-points) on 16 vCPUs.", "r²SCAN+rVV10 single point with band energies (16 atoms, 20 k-points, bands at 10 k-points): 18 s on 4 vCPUs (Intel Xeon).", "Together these used 16 vCPU-minutes."]}}